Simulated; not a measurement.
{"formula": "Rb3Mg2USe6", "space_group": "C2/m", "property": "magnetic ground state among collinear orders", "method": {"name": "r²SCAN+rVV10", "program": "dft", "known_error": "On compounds of Ce, Yb and the actinides in our tests, it told rightly whether a magnet has a net moment or is an antiferromagnet in 29 of 41, and gave moments to 30 of 43 that have no magnetic order. Its competing phases and elements may have used any of our builds. Put on one zero, their energies agreed within 0.13 meV per atom in nine of ten, but about one magnetic run in fifty ended in another state."}, "notes": ["The moments are spins alone, and a site's is that within a sphere whose radius is about 0.4 of its atom's shortest bond.", "A label such as Se1 counts that element's sites, in the structure's order.", "The values with spin–orbit coupling rest on a further run, with no atom moved and the spins started along c. All the others leave it out. A small change in an actinide's spin doesn't show that the coupling matters little.", "A partly filled 5f shell has several states in r²SCAN, and a calculation can end in one that is up to 0.1 eV per atom above the lowest, with another gap and another ranking of the magnetic orders.", "The moments on uranium are the spins alone, without the orbital moment, which opposes the spin and is usually as large or larger. The real moments on uranium, and their order, may be quite different, or they may vanish.", "r²SCAN puts the filled 5f levels of uranium too high and the empty ones too low, so the real gap may be much wider than r²SCAN's.", "With spin–orbit coupling a gap in r²SCAN+rVV10 is usually too narrow, so it needn't be nearer the real one than the gap without.", "The nearest spins form triangles, whose three spins can't all be opposed. So a non-collinear order, which this search leaves out, may be lower."], "caution": "Some of these results are doubtful; see the notes after them.", "structure": {"cell": {"a": 7.037, "b": 12.195, "c": 8.222, "beta": 106.53}, "sites": [["Rb", "2a", 0, 0, 0], ["Rb", "4g", 0, 0.3306, 0], ["Mg", "4h", 0, 0.1664, 0.5], ["U", "2d", 0, 0.5, 0.5], ["Se", "4i", 0.2328, 0, 0.6913], ["Se", "8j", 0.2291, 0.3344, 0.69]], "relaxed_in": "r²SCAN+rVV10", "starting_structure": "a calculated one from the Alexandria database"}, "values": {"magnetic_order": "antiferromagnetic", "kind_of_order_is_decided_in_this_method": true, "net_moment_μB_per_formula_unit": 0.0, "site_moments_μB": {"U": [1.36, -1.36], "Se1": [0.05, -0.05], "Se2": [0.05, -0.05]}, "with_spin_orbit": {"sizes_of_spin_moments_μB": {"U": 1.23}}, "without_it_on_the_same_k_points": {"sizes_of_spin_moments_μB": {"U": 1.36}}, "list_of_orders": [{"order": "the ground state's order (spins opposed in 2/3 of the U–U pairs at 7.04 Å and none at 8.22 Å)", "energy_meV_per_magnetic_atom": -2.1}, {"order": "spins opposed in 2/3 of the U–U pairs at 7.04 Å and all at 8.22 Å", "energy_meV_per_magnetic_atom": -1.9}, {"order": "spins opposed in none of the U–U pairs at 7.04 Å and all at 8.22 Å", "energy_meV_per_magnetic_atom": -0.5}, {"order": "parallel spins", "energy_meV_per_magnetic_atom": 0}]}, "ground_state": {"method": "r²SCAN+rVV10", "program": "dft", "energy_above_hull_meV_per_atom": 0}, "notes_on_the_results": {"notes": ["By their coarse meshes of k-points, the list's energies can be several meV off.", "Spins are opposed in 2/3 of the U–U pairs at 7.04 Å and in none at 8.22 Å. The spins form alternating (110) layers, 5.9 Å apart. With its spins parallel, the net moment is 1.00 μB per formula unit, which counts the spin outside the spheres too.", "This is the lowest state found from seven collinear starts. The list's distances and energies, per U, are from rougher runs with fewer k-points, on the structure relaxed from parallel spins. With the full k-points, and relaxed only where that promised a gain, this state lies 1.8 meV per U below parallel spins. Relaxing this order promised next to no gain, so its structure is the one to which the parallel start relaxed. The list leaves out the state without moments, which lies at +691.", "The ground state's band edges weren't searched for again with spin–orbit coupling, so its gap with that may be too wide."]}}